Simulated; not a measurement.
{"property": "core-level binding energies and their shifts (XPS)", "surface": "AlN(0001), with OH on three in four of the top Al atoms and H₂O on the rest", "species": "SiH2Cl2 (dichlorosilane), after a reaction on the surface. It is split into ClH2Si (bonded to the surface's O) and Cl (with no bond to the surface). Within the adsorbate 1 Si–Cl bond opened. Within the slab 2 O–H bonds opened and 2 O–H bonds formed.", "structure_from": "r²SCAN+rVV10 in our DFT code relaxed it, after a search with a learned potential. That search was for the whole adsorbate and met this product on the way, so other products may lie lower, and the barrier to it wasn't calculated. In that functional it lies at -1.34 eV from the clean slab and the free adsorbate.", "series": ["Core levels of the products of the adsorption of the chlorosilanes on AlN(0001), with OH on three in four of the top Al atoms and H₂O on the rest, changing the number of Cl", "Core levels of the products of the adsorption of SiH2Cl2 on hydroxylated (0001) faces of semiconductors, changing the compound", "Core levels of the products of the adsorption of SiH2Cl2 on AlN(0001), changing how the surface is ended"], "slab": "The slab was cut from the bulk crystal, with 4 bilayers, and H on three in four of the back's N atoms, which fills its bands. The lowest 2 bilayers and those H are held. The top's arrangement is the lowest in DFT of several that annealing with the learned potential PET-MAD-S proposed. Here its cell has 48 N, 48 Al, 26 H, 12 O, Si and 2 Cl in all, on 1.00 nm², which makes 1.00 of the added species per nm². The slab is undoped, so the field of the crystal's spontaneous polarisation isn't screened by carriers. Its lowest empty level lies at its back, which narrows its gap and can take an adsorbate's electron. The clean face is metastable, as a rearranged form of a slab of 132 atoms lies about 2.1 eV lower in r²SCAN+rVV10.", "definition": "A binding energy is the energy that takes one electron out of that atom's core shell, with the other electrons relaxed and the nuclei held, as in the main line of an X-ray photoelectron spectrum (XPS). It counts from the clean face's vacuum level, with the substrate's own lines held where they are on the clean face, as spectra are aligned in practice. A measured spectrum counts from the sample's Fermi level, and so lies several eV lower, so it's the distances between the lines here, the substrate's included, that compare with one. A shift is this line less the other, so that a positive one is a higher binding energy. Its initial-state part is the change in the depth of the shell's Kohn–Sham level without a hole, and its final-state part is the rest, which is negative where the hole is better screened. Satellites, multiplets and vibrations are left out.", "method": "Plane-wave PAW DFT in VASP 6.6.1, in r²SCAN, HSE06 and PBEsol, all on that one structure, with a cutoff of 450 eV, real-space projectors, Gaussian smearing of 0.05 eV, the Γ point, and the Coulomb kernel cut off across the vacuum. The PAW files are N_GW, Al_GW, H, O, Si_GW and Cl_GW. Each energy is the difference of two self-consistent total energies, with and without the hole (ΔSCF). The hole is spherical and has no spin, and the rest of the core is frozen. The runs have no spin. The electron leaves the slab. Our own classical correction turns the thin slab, with a hole in every cell, into a thick solid with one hole. It treats the hole as a charge in a layered dielectric (after Komsa and Pasquarello, Phys. Rev. Lett. 110, 095505, 2013), whose permittivity is the slab's own answer to a field in r²SCAN. With a hole the bands' fillings are held, with few or no empty bands, so VASP's warnings of too few bands and of their order are expected. The energy is minimised until a step gains under 3 meV, or for at most 16 steps (twice, if those still gain over 30), in PBEsol from the ground state's orbitals, and then in each other functional from the last one's. That aims at the state which grows out of the ground state, though where the hole pulls an empty level down, electrons can drift into it. Charges are Bader's, from critic2, and count the hole's own. They're only a rough guide to a shift, since a hole makes its atom's basin swell, and the border between two atoms of one element moves easily. So a species' gain of Bader electrons overstates what the hole draws from the slab, most of all where its atom is bonded to the surface. A bond here is a distance within about 0.4 Å of the sum of two covalent radii. For H that is 0.3 Å, so a line's fragment may be named without an H that bridges to the surface.", "scale": "The calculation gives only differences, so each functional is made to match one measured line of each element, which no shift depends on: Si 2p3/2 at 107.1 eV in SiH4 gas (our estimate from the 107.3 eV that Ozaki et al., 2016 give for Si 2p, which we take for the doublet's centre); Cl 2p3/2 at 207.39 eV in HCl gas (as given by Beach, 1985); O 1s at 539.9 eV in H2O gas (as given by Ozaki et al., 2016); Al 2p3/2 at 72.7 eV from the Fermi level in aluminium (as given by Preobrajenski et al., 2021), with HSE06 made to match r²SCAN on AlCl3 gas instead; N 1s at 405.52 eV in NH3 gas (as given by Jana and Herbert, 2023). ", "known_errors": "Our lab check was on OH, water and small molecules on oxides, half of them on TiO₂. r²SCAN missed 14 measured shifts between two lines of one element in one sample by 0.30 eV on average, or 11% of their mean size (HSE06 by 0.31 eV and PBEsol by 0.29 eV), and by 1.1 at most, and had the right sign in 14 of the 14 of 0.2 eV or more. It missed 4 distances between lines of unlike elements by 0.34 eV on average, or 0.16% (HSE06 by 0.26 eV and PBEsol by 0.53 eV), and by 0.5 at most. That met our own marks. It had no case like this one, with such a species on this sort of substrate, so these values' errors may be larger. The scale of Al is set in a metallic crystal, and carries over to other materials less well. On such scales r²SCAN's binding energies of gases were off from measurements by -0.1 to +0.1 eV for Sn, -1.2 to -0.3 eV for Ti, -1.1 to -0.3 eV for Cr, +0.3 to +0.4 eV for Fe and +0.2 to +0.9 eV for Co (at most 0.3%), and no other element was tested. A distance between such a line and another element's has that error too, and shifts between like compounds should be surer. On the molecules by which we chose the PAW files, r²SCAN's shifts differed on average from those of all-electron PySCF, whose whole core relaxes, by 0.18 eV for Si (7%; 6 molecules; 0.11 eV in the final-state part alone), 0.09 eV for Cl (3%; 7 molecules; 0.03 eV in the final-state part alone), 0.03 eV for O (2%; 8 molecules; 0.05 eV in the final-state part alone), 0.15 eV for Al (6%; 6 molecules; 0.09 eV in the final-state part alone) and 0.04 eV for N (1%; 8 molecules; 0.02 eV in the final-state part alone). In tests on a few insulators and semiconductors, a line moved by 0.03 eV on average and 0.16 at most with the holes twice as far apart, at the same coverage (21 holes, in PBEsol); by 0.03 eV on average and 0.10 at most with a thicker slab (9 holes, in PBEsol); by 0.01 eV on average and 0.08 at most with a finer k-mesh (15 holes, in PBEsol); by 0.03 eV on average and 0.13 at most with a cutoff of 600 eV and exact projectors (9 holes, in r²SCAN). Between our thin slabs of one compound, the distance of the substrate's own lines from each other varies by up to about 0.4 eV (0.7 in SrTiO₃). No shift of a surface species from a free molecule was checked against measurements, and such a one also has the error of the face's vacuum level. The lines are for this coverage, and include the field of the species in the other cells. In three PBEsol tests outside metals, a quarter of the coverage moved a line by 0.14 to 0.37 eV, or 14 to 27% of the species' change to the vacuum level. A line also depends on its structure: bonds 0.02 Å shorter moved one molecule's Hf 4f by 0.22 eV.", "substrate": {"about": "Its own lines are of a hole on one atom near the clean slab's middle, which is only 5 Å under its outermost atoms, moved by their initial-state shifts to the mean of that element's atoms there.", "doubt": "This polar slab has a field of its own, which tilted the inner levels by about 0.38 eV a bilayer in a PBEsol test of one ending. That lowers the top's lines against the substrate's own by roughly 0.55 eV, which isn't taken out, and can be most of a shift.", "binding_energy_eV": {"Al 2p3/2": {"r²SCAN": 78.52, "HSE06": 78.49, "PBEsol": 78.33}, "N 1s": {"r²SCAN": 401.79, "HSE06": 401.89, "PBEsol": 401.9}}, "standard_deviation_of_those_atoms'_levels_in_r²SCAN_eV": {"Al": 0.2, "N": 0.04}, "electronic_permittivity_in_the_slab's_middle_in_r²SCAN": 4.3, "change_of_the_vacuum_level_from_the_clean_face's_in_r²SCAN_eV": 1.08}, "lines": [{"line": "Si 2p3/2", "atom": "Si1", "which_is": "Si in ClH2Si, bonded to 2 H and Cl, and to O of the surface", "atoms_like_it_with_itself": 1, "bond_lengths_ang": {"H": [1.47, 1.47], "Cl": [2.12], "surface O": [1.6]}, "height_over_the_clean_face's_outermost_heavy_atom_ang": 1.6, "binding_energy_eV": {"r²SCAN": 106.39, "HSE06": 106.43, "PBEsol": 106.25}, "shifts": [{"from": "free SiH2Cl2's Si bonded to 2 H and 2 Cl", "eV": {"r²SCAN": -2.46, "HSE06": -2.46, "PBEsol": -2.48}, "initial-state_part_in_r²SCAN_eV": -1.42, "final-state_part_in_r²SCAN_eV": -1.04}], "in_r²SCAN": {"bader_charge_without_and_with_the_hole_e": [2.85, 2.3], "species'_gain_of_bader_electrons_with_the_hole": 0.27, "correction_for_the_hole's_images_already_included_eV": 3.65}}, {"line": "Cl 2p3/2", "atom": "Cl2", "which_is": "Cl in ClH2Si, bonded to Si", "atoms_like_it_with_itself": 1, "bond_lengths_ang": {"Si": [2.12]}, "hydrogen_bonds": ["accepted from O, 2.28 Å from the H", "accepted from O, 2.40 Å from the H"], "height_over_the_clean_face's_outermost_heavy_atom_ang": 2.4, "binding_energy_eV": {"r²SCAN": 204.36, "HSE06": 204.32, "PBEsol": 204.35}, "shifts": [{"from": "free SiH2Cl2's Cl bonded to Si", "eV": {"r²SCAN": -2.1, "HSE06": -2.11, "PBEsol": -2.11}, "initial-state_part_in_r²SCAN_eV": -0.89, "final-state_part_in_r²SCAN_eV": -1.21}], "in_r²SCAN": {"bader_charge_without_and_with_the_hole_e": [-0.76, 0.01], "species'_gain_of_bader_electrons_with_the_hole": 0.14, "correction_for_the_hole's_images_already_included_eV": 3.75}}, {"line": "Cl 2p3/2", "atom": "Cl3", "which_is": "Cl (which has no bond to the surface)", "atoms_like_it_with_itself": 1, "hydrogen_bonds": ["accepted from O, 2.09 Å from the H", "accepted from O, 1.86 Å from the H", "accepted from O, 2.04 Å from the H"], "height_over_the_clean_face's_outermost_heavy_atom_ang": 2.1, "binding_energy_eV": {"r²SCAN": 202.33, "HSE06": 202.27, "PBEsol": 202.45}, "shifts": [{"from": "free SiH2Cl2's Cl bonded to Si", "eV": {"r²SCAN": -4.12, "HSE06": -4.16, "PBEsol": -4.0}, "initial-state_part_in_r²SCAN_eV": -2.67, "final-state_part_in_r²SCAN_eV": -1.45}], "in_r²SCAN": {"bader_charge_without_and_with_the_hole_e": [-0.73, 0.05], "species'_gain_of_bader_electrons_with_the_hole": 0.21, "correction_for_the_hole's_images_already_included_eV": 3.67}}, {"line": "O 1s", "atom": "O4", "which_is": "surface O bonded to Al, and to Si of the species", "atoms_like_it_with_itself": 1, "bond_lengths_ang": {"Al": [1.73], "species Si": [1.6]}, "height_over_the_clean_face's_outermost_heavy_atom_ang": 0.0, "binding_energy_eV": {"r²SCAN": 535.69, "HSE06": 535.6, "PBEsol": 535.69}, "in_r²SCAN": {"bader_charge_without_and_with_the_hole_e": [-1.63, -0.92], "correction_for_the_hole's_images_already_included_eV": 3.44}}, {"line": "O 1s", "atom": "O5", "which_is": "surface O bonded to 2 H and Al", "atoms_like_it_with_itself": 2, "bond_lengths_ang": {"H": [1.01, 1.02], "Al": [1.84]}, "hydrogen_bonds": ["donated to O, 1.63 Å from the H", "donated to O, 1.68 Å from the H"], "height_over_the_clean_face's_outermost_heavy_atom_ang": 0.0, "binding_energy_eV": {"r²SCAN": 538.12, "HSE06": 538.11, "PBEsol": 537.96}, "in_r²SCAN": {"bader_charge_without_and_with_the_hole_e": [-1.45, -0.91], "range_of_the_like_atoms'_initial-state_shifts_from_this_one_eV": [0.0, 0.23], "correction_for_the_hole's_images_already_included_eV": 3.33}}, {"line": "O 1s", "atom": "O6", "which_is": "surface O bonded to H and Al", "atoms_like_it_with_itself": 1, "bond_lengths_ang": {"H": [0.96], "Al": [1.74]}, "hydrogen_bonds": ["donated to Cl, 2.28 Å from the H", "accepted from O, 1.63 Å from the H"], "height_over_the_clean_face's_outermost_heavy_atom_ang": -0.1, "binding_energy_eV": {"r²SCAN": 535.98, "HSE06": 535.92, "PBEsol": 535.95}, "in_r²SCAN": {"bader_charge_without_and_with_the_hole_e": [-1.45, -0.92], "correction_for_the_hole's_images_already_included_eV": 3.35}}], "agreement_of_the_functionals": {"shifts_whose_sign_they_agree_on": 3, "shifts_whose_sign_they_disagree_on": 0, "their_mean_span": "0.07 eV, or 2% of the shifts' mean size"}, "clean_face's_top_atoms'_binding_energies_in_r²SCAN_eV": ["O bonded to H and Al, 0.0 Å deep: 536.32", "O bonded to 2 H and Al, 0.0 Å deep: 538.47"], "structure": {"about": "In Å, with z along the outward normal. The atoms with lines are numbered, and the rest of the species and the slab's nearest atoms follow.", "cell_ang": [[10.752, 0.0, 0.0], [-5.376, 9.311, 0.0], [0.0, 0.0, 24.0]], "atoms": ["Si1 0.00 0.00 0.00", "Cl2 1.95 0.04 0.82", "Cl3 -3.43 0.10 0.47", "O4 0.04 0.07 -1.60", "O5 0.34 -3.18 -1.63", "O6 2.49 -1.74 -1.70", "H -0.57 -1.25 0.52", "H -0.58 1.23 0.57", "H 2.69 -1.11 -1.00", "H 0.35 -4.15 -1.38", "H 1.23 -2.73 -1.42", "Al 0.11 0.09 -3.33", "Al 2.76 -1.47 -3.40", "Al 0.12 -3.03 -3.45", "H -2.92 -1.14 -0.83", "H -2.68 1.40 -0.91", "H -5.01 0.02 -0.91", "H -0.56 2.53 -1.32", "H 2.83 1.41 -0.94", "H 4.31 -3.54 -1.42", "H 5.03 -2.04 -1.37", "O 0.09 -5.79 -1.63", "N 1.90 -3.03 -4.04", "H 1.11 2.59 -1.44", "O 3.02 -4.50 -1.65", "O -2.66 -1.75 -1.61", "O 5.14 -2.99 -1.65", "N -0.80 -1.47 -3.96", "O -2.37 1.99 -1.63", "N -0.80 -4.56 -4.01", "N 1.89 0.11 -3.98", "N -0.79 1.63 -4.01"]}, "run_times": ["the ground state of a slab in VASP, in PBEsol and then r²SCAN and then HSE06, with its answer to a field (137 atoms): 908 s on 16 vCPUs (AMD EPYC).", "a core hole of a slab in VASP, in PBEsol and then r²SCAN and then HSE06, 6 runs (137 atoms): 406 to 574 s each on 16 vCPUs (AMD EPYC, Intel Xeon)."]}